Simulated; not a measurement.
{"formula": "La2PtZnIn", "space_group": "P2_1/m", "property": "optical response and colour of a metal", "method": {"name": "r²SCAN", "program": "dft", "known_error": "In our tests on 21 metals, its reflectance near 633 nm missed the measured one by 4 percentage points in the median, but by 19 to 28 in copper, TiN and AuAl₂, and in an earlier test by 38 in VN."}, "notes": ["The spectrum is that of independent particles, without local fields or spin–orbit coupling. The free electrons' damping isn't calculated, but taken as 0.1 eV. The transitions between bands are smeared by 0.1 eV, and their lifetimes, which would smooth peaks and dips, are left out.", "A reflectance is a flat surface's at normal incidence, and the colour is that of its mirror reflection in daylight. They and ε are means over polarisations. The film is free-standing and has that mean ε, and the sunlight is AM1.5G. The sphere is far smaller than the wavelength, and a value for a range is a mean over photon energy.", "r²SCAN misplaces the f levels of La, so the transitions from or to them are unreliable.", "The lowest plasmon is taken as the first energy at which ε₁ rises through zero with an ε₂ under 2, or under 5 if that zero is sharp. The strongest peak of energy loss can lie far higher. Over 8 eV ε₁ often grazes zero, so the plasmon can be many eV wide, and another zero could have counted. Its energy hasn't been tested against measurement."], "structure": {"cell": {"a": 7.447, "b": 4.628, "c": 7.938, "beta": 107.75}, "sites": [["La", "2e", 0.1409, 0.25, 0.3384], ["La", "2e", 0.2937, 0.25, 0.9502], ["Pt", "2e", 0.8816, 0.25, 0.9168], ["Zn", "2e", 0.554, 0.25, 0.6749], ["In", "2e", 0.6625, 0.25, 0.3503]], "relaxed_in": "r²SCAN", "starting_structure": "a calculated one from the Alexandria database"}, "values": {"unscreened_plasma_energy_of_free_electrons_eV": 2.43, "least_unscreened_plasma_energy_over_polarisations_eV": 2.07, "polarisation_of_plasmon_and_onset": "in the direction in which the crystal conducts best", "lowest_plasmon_eV": 12.14, "interband_onset_eV": null, "reflectance_percent": {"450 nm": 47, "550 nm": 55, "633 nm": 54, "650 nm": 54}, "permittivity_at_633_nm": {"ε1": -1.2, "ε2": 19}, "interband_ε2": {"0.5 eV": 62, "0.75 eV": 49, "1 eV": 34, "1.25 eV": 32, "1.5 eV": 25, "2 eV": 18, "3 eV": 10, "5 eV": 7.9}, "plasmonic_quality_−ε1/ε2_at_633_nm": 0.06, "colour_CIELAB": {"L*": 79, "a*": -3, "b*": 7, "C*": 7}, "sunlight_absorbed_by_an_opaque_piece_percent": 43, "daylight_through_a_10_nm_film_percent": 26, "width_of_hyperbolic_range_eV": 0.0, "absorption_of_a_small_sphere_in_water_um2_per_um3": {"400 to 700 nm": 19, "700 to 1350 nm": 5.3}, "mean_interband_ε2_from_800_to_2500_nm": 39}, "ground_state": {"method": "r²SCAN", "program": "dft", "energy_above_hull_meV_per_atom": 54, "magnetic_order": "none"}, "notes_on_the_results": {"notes": ["The free electrons' plasma energy is 2.43 eV (2.9 along b, 2.3 at 42° from a and 2.1 at 24° from c). The plasmon is given for light polarised in the direction in which the crystal conducts best. That polarisation's ε₁ first rises through zero at 0.43 eV, but with an ε₂ of 81 that is too damped to count as a plasmon. The lowest zero that is sharp, or has little loss, is the plasmon at 12.14 eV.", "For light polarised in the direction in which the crystal conducts best, the ε₂ of the transitions between bands is already over 1 at 0.3 eV, the lowest energy that is looked at, so no onset is given. A clear window, in which it stays under 1 just above the plasmon, is looked for only where the plasmon lies under 5 eV.", "At 633 nm, by axis, ε is −3.0 + 17i at 34° from c, −1.7 + 21i along b and 1.2 + 18i at 16° from a. Depending on the polarisation, the reflectance runs from 51 to 56%, a contrast of 5 points.", "The absorption of a small sphere of it in water has no strong, clear peak between 0.5 and 5 eV, but rises to 66 μm² per μm³ by 5 eV. The sphere's plasmon needs ε₁ near −3.5 and a small ε₂.", "From 2.93 eV to 3.97 eV, ε₁ is negative for one polarisation and positive for another, and that is the widest of several such stretches. But to count as hyperbolic it has to be larger in size than ε₂ in both, and no such range is 0.05 eV wide. Within that stretch it comes nearest at 3.28 eV, where ε is −1.8 + 9.8i at 33° from a and 1.7 + 10i along b."]}, "run_times": {"this_property": ["r²SCAN single point with independent-particle optics (10 atoms, 240 k-points, 120-point k-mesh for the optics, 196 bands, k·p interpolation between the k-points): 31 s on 16 vCPUs (AMD EPYC)."]}}